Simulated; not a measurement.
{"formula": "BaNi9P5", "space_group": "P6_3/mmc", "property": "Bader charges", "method": {"name": "r²SCAN, with Bader's analysis of the density", "program": "our DFT code", "known_error": "In our tests on over 100 crystals, our DFT code's and VASP's mean charges of an element differed by 0.01 e in the median, and by about 0.3 e at most, in perchlorates, where our DFT code's match a calculation with all the electrons."}, "notes": ["Sites are numbered by element in the order of the structure's list, and are given only where an element's atoms differ by 0.05 e or more.", "A Bader charge is not an oxidation state: in a salt it's usually smaller, and in an alloy it also counts how the atoms share the space.", "Our own script averages the atoms' charges, and gives any maximum of the density on a bond between two like atoms of a non-metal or metalloid to those atoms.", "Electrons between the atoms, as in an electride, count as an atom's unless the density has a maximum there."], "values": {"mean_charges_e": {"Ba": 1.33, "Ni": 0.09, "P": -0.43}, "charges_of_unlike_sites_e": {"P1": -0.54, "P2": -0.35}, "mean_basin_volumes_Å3": {"Ba": 23.3, "Ni": 11.0, "P": 14.8}}, "structure": {"cell": {"a": 6.469, "c": 10.806}, "sites": [["Ba", "2a", 0, 0, 0], ["Ni", "6h", 0.2033, 0.4066, 0.25], ["Ni", "12k", 0.4643, 0.9286, 0.6077], ["P", "4f", "1/3", "2/3", 0.0609], ["P", "6h", 0.8245, 0.649, 0.25]], "relaxed_in": "r²SCAN", "starting_structure": "a calculated one from the Materials Project"}, "ground_state": {"method": "r²SCAN", "program": "our DFT code", "energy_above_hull_meV_per_atom": 0, "magnetic_order": "none"}, "run_times": {"this_property": ["Our DFT code, r²SCAN single point with Bader charges (30 atoms, 320 k-points): 43 s on 16 vCPUs (AMD EPYC)."]}}